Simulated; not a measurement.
{"formula": "Na3Sc2(PO4)3", "space_group": "Cc", "property": "band gap", "method": {"name": "HSE06, without phonons or spin–orbit coupling, but for the values that name the coupling", "program": "dft"}, "structure": {"cell": {"a": 15.402, "b": 8.931, "c": 9.108, "beta": 123.4}, "sites": [["Na", "4a", 0, 0.075, 0], ["Na", "4a", 0.1398, 0.3514, 0.7616], ["Na", "4a", 0.3339, 0.1098, 0.0841], ["Sc", "4a", 0.2274, 0.2531, 0.2667], ["Sc", "4a", 0.4261, 0.247, 0.8708], ["P", "4a", 0.1866, 0.1096, 0.5823], ["P", "4a", 0.3308, 0.4543, 0.0719], ["P", "4a", 0.4686, 0.1095, 0.5602], ["O", "4a", 0.072, 0.3136, 0.1208], ["O", "4a", 0.0813, 0.1787, 0.5265], ["O", "4a", 0.1814, 0.0607, 0.1039], ["O", "4a", 0.2129, 0.1336, 0.4448], ["O", "4a", 0.2539, 0.348, 0.0781], ["O", "4a", 0.2672, 0.4506, 0.4045], ["O", "4a", 0.27, 0.1815, 0.7602], ["O", "4a", 0.3845, 0.1831, 0.3856], ["O", "4a", 0.3903, 0.4472, 0.7361], ["O", "4a", 0.4111, 0.3601, 0.0615], ["O", "4a", 0.4409, 0.1271, 0.6972], ["O", "4a", 0.4759, 0.0603, 0.0397]], "relaxed_in": "r²SCAN", "starting_structure": "a calculated one from the Materials Project"}, "values": {"band_gap_eV": 6.84, "gap_type": "direct", "valence_top_at": "Γ", "conduction_bottom_at": "Γ", "least_direct_gap_eV": 6.84, "band_gap_with_spin_orbit_eV": 6.84}, "ground_state": {"method": "r²SCAN", "program": "dft", "energy_above_hull_meV_per_atom": 0, "band_gap_eV": 5.4, "magnetic_order": "none"}, "notes_on_the_results": {"notes": ["Spin–orbit coupling doesn't change the gap in r²SCAN on this structure, and so is taken not to change HSE06's."], "on_the_method": {"known_error": "In our tests on 19 crystals other than halides to which it gave over 6 eV, HSE06 missed the measured gap, mostly an edge of absorption, by 0.65 eV on average, and was usually too narrow."}}, "run_times": {"this_property": ["HSE06 single point with band energies (40 atoms, 16 k-points, bands at 4 k-points): 64 s on 16 vCPUs (AMD EPYC).", "r²SCAN+SOC single point with band energies (40 atoms, 24 k-points, with a search for the band edges over many further k-points): 2.5 min on 16 vCPUs (AMD EPYC).", "Together these used 57 vCPU-minutes.", "Of these, the runs added for a study of the band edges with spin–orbit coupling (methods run: r²SCAN+SOC) used 40 vCPU-minutes.", "A calculation may also rest on runs that weren't added for it."]}}